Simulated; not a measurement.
{"formula": "LaAg5S4", "space_group": "C2/m", "property": "refractive index and optical absorption", "method": {"name": "r²SCAN by independent particles, moved to HSE06's gap, without excitons, local fields, phonons or spin–orbit coupling", "program": "dft", "known_error": "In our tests on 54 crystals with direct gaps over 1.2 eV, it missed the refractive index measured below the gap by 3% on average, while Abbe numbers were about a quarter too high, and absorption near the edge was often only half the measured."}, "notes": ["r²SCAN misplaces the f levels of La, so the transitions from or to them are unreliable.", "The onsets share the error of HSE06's gap. In our tests on 80 compounds of Cu or Ag, HSE06 missed the measured gap by 0.35 eV on average, and was usually too narrow.", "The remaining notes are on the crystal's structure and ground state.", "r²SCAN puts Cu's and Ag's filled d levels too high, so such a compound's gap is typically 0.6 to 1.1 eV too narrow, and can close."], "caution": "Some of these results are doubtful; see the notes after them.", "values": {"refractive_index_at_long_wavelengths": 2.74, "electronic_permittivity": 7.53, "refractive_index_at_589_nm": 2.9, "refractive_index_at_589_nm_by_polarisation": {"at 27° from a": 2.84, "at 53° from c": 2.93, "along b": 2.93}, "birefringence_at_long_wavelengths": 0.114, "birefringence_at_589_nm": 0.091, "abbe_number": null, "onset_of_direct_absorption_at_1_per_μm_eV": 1.19, "onset_above_band_gap_eV": 0.07, "onset_of_direct_absorption_at_10_per_μm_eV": 2.61, "direct_absorption_at_589_nm_per_μm": 7.0, "efficiency_of_an_ideal_solar_cell_0.5_μm_thick_by_direct_absorption_percent": 29.9}, "structure": {"cell": {"a": 8.185, "b": 14.099, "c": 4.257, "beta": 115.2}, "sites": [["Ag", "2a", 0, 0, 0], ["Ag", "8j", 0.2313, 0.3207, 0.2184], ["La", "2d", 0, 0.5, 0.5], ["S", "4h", 0, 0.2929, 0.5], ["S", "4i", 0.2349, 0, 0.7881]], "relaxed_in": "r²SCAN", "starting_structure": "a calculated one from the Alexandria database"}, "ground_state": {"method": "r²SCAN", "program": "dft", "energy_above_hull_meV_per_atom": 56, "magnetic_order": "none"}, "notes_on_the_results": {"notes": ["Every transition is moved up by 0.56 eV, which makes the least direct gap 1.13 eV, as in HSE06. The band gap in HSE06 is 1.11 eV, and without phonons nothing is absorbed between the two.", "The transition across r²SCAN's least direct gap, at Γ, is allowed: its Kane energy 2|p|²/m is 1.50 eV, as a mean over polarisations.", "Some polarisation reaches 1 per μm at 1.14 eV, and at 1.60 eV all of them do, a spread of 0.46 eV. The first polarisation lies at 5° from c and the last along b, 90° apart.", "Up to 8 eV, the mean ε₂, smoothed by 0.1 eV, has peaks of 8.4 at 4.3 eV and 7.4 at 6.9 eV.", "Light of 589 nm lies above the direct gap, so the index there is the real part of a complex one, which we haven't tested and which can change fast with the wavelength. The mean index rises by 0.0303 from 656 to 486 nm, for an Abbe number of 62.7, which doesn't count, since the crystal absorbs at or near those wavelengths.", "Sunlight (AM1.5G) offers 44.0 mA/cm² above the band gap of 1.11 eV, of which a film 500 nm thick on a mirror, with no reflection at its front, absorbs 39.7. With only the radiative loss of a perfect absorber with that gap, a film's efficiency would be 29.9%."]}, "run_times": {"this_property": ["HSE06 single point with band energies (10 atoms, 72 k-points, bands at 2 k-points): 34 s on 16 vCPUs (AMD EPYC).", "r²SCAN single point with independent-particle optics, 2 runs (10 atoms, 160 k-points): 27 s (1 k-point for the optics, 27 empty bands) and 30 min (55 empty bands, k·p interpolation between the k-points) on 4 vCPUs (AMD EPYC).", "Together these used 2.2 vCPU-hours."]}}